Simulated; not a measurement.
{"formula": "V12CoGa3", "space_group": "Pmmm", "property": "relaxed structure and formation energy", "method": {"name": "r²SCAN", "program": "dft", "known_error": "On magnetic metals in our tests, it missed measured formation enthalpies by 0.08 eV per atom and volumes by 2% on average. Its competing phases and elements may have used any of our builds. Put on one zero, their energies agreed within 0.13 meV per atom in nine of ten, but about one magnetic run in fifty ended in another state."}, "notes": ["A learned potential took the relaxation's first steps, and DFT finished it. No distortion of lower symmetry was looked for, except any that an order of spins or orbitals brings, so the crystal may be unstable against one.", "The hull is built from a list of measured and predicted phases of these elements, in the same method. Most of those were relaxed by a learned potential and then loosely by DFT, which in a few left the potential's cell as it was.", "In our tests the cohesive energies of 22 transition metals missed by 0.4 eV per atom on average, and a compound carries its elements' errors in proportion.", "The states at the Fermi level are averaged over about 0.1 eV.", "A label such as V1 counts that element's sites, in the structure's order.", "The formation energy is relative to bcc V, ferromagnetic fcc Co (lower in r²SCAN than its usual form) and α-Ga.", "Our list of phases has no other structure of this formula, so none was compared.", "r²SCAN puts the magnetic metals Cr, Fe and Co too low in energy beside many of their compounds, so one that has been made can seem unstable, most of all where that element is among its competing phases. In our tests, the formation energies of CoSb, Co₂P, Zr₂Co, HfCo₂, FeGe, FeSi and Cr₃Si lay about 0.1 to 0.2 eV per atom above measured ones, but those of Pt's alloys with Cr or Fe (CrPt₃, FePt, FePt₃ and Fe₃Pt) lay about as far below."], "caution": "Some of these results are doubtful; see the notes after them.", "values": {"formation_energy_eV_per_atom": -0.213, "energy_above_hull_meV_per_atom": 36, "cohesive_energy_eV_per_atom": 4.54, "band_gap_eV": 0.0, "states_at_fermi_level_per_eV_per_atom": 1.07, "unenhanced_sommerfeld_coefficient_mJ_per_K2_per_mol_of_atoms": 2.52, "density_g_per_cm3": 6.94, "volume_Å3_per_atom": 13.15, "magnetic_order": "antiferromagnetic", "kind_of_order_is_decided_in_this_method": true, "net_moment_μB_per_formula_unit": 0.0, "dimensions_of_bonding": 3, "is_polar": false, "nearest_neighbours_Å": {"V–V": 2.18, "V–Co": 2.57, "V–Ga": 2.61}, "neighbours": {"V1 and V3": "10 V (2 at 2.18 to 2.41 and 8 at 2.85 to 2.88 Å), 2 Co at 2.59 to 2.63 Å and 2 Ga at 2.65 to 2.68 Å", "V2 and V4": "10 V (2 at 2.32 to 2.51 and 8 at 2.87 to 2.97 Å) and 4 Ga at 2.61 to 2.67 Å", "V5": "10 V (2 at 2.29 to 2.43 and 8 at 2.85 to 2.97 Å), 1 Co at 2.57 Å and 3 Ga (2 at 2.65 and 1 at 2.69 Å)", "Co": "12 V (4 at 2.57, 4 at 2.59 and 4 at 2.63 Å) [distorted icosahedron]", "Ga1 and Ga2": "12 V at 2.61 to 2.69 Å [icosahedron]"}, "lowest_mixture_of_other_formulas": [{"formula": "V3Ga", "space_group": "Fm-3m", "share_of_atoms": 0.75, "formation_energy_eV_per_atom": -0.278, "structure_is_from": "our own calculations"}, {"formula": "V3Co", "space_group": "Pm-3n", "share_of_atoms": 0.25, "formation_energy_eV_per_atom": -0.16, "structure_is_from": "the Materials Project"}], "energy_above_that_mixture_meV_per_atom": 36}, "structure": {"cell": {"a": 4.703, "b": 4.726, "c": 9.467}, "sites": [["V", "2i", 0.2563, 0, 0], ["V", "2j", 0.2471, 0, 0.5], ["V", "2r", 0, 0.5, 0.1153], ["V", "2r", 0, 0.5, 0.3674], ["V", "4v", 0.5, 0.2573, 0.2434], ["Co", "1f", 0.5, 0.5, 0], ["Ga", "1h", 0.5, 0.5, 0.5], ["Ga", "2q", 0, 0, 0.2496]], "relaxed_in": "r²SCAN", "before_relaxation": {"source": "a calculated one from the Alexandria database", "space_group": "Pmmm", "cell": {"a": 4.731, "b": 4.737, "c": 9.538}, "sites": [["V", "2i", 0.2562, 0, 0], ["V", "2j", 0.2443, 0, 0.5], ["V", "2r", 0, 0.5, 0.1164], ["V", "2r", 0, 0.5, 0.3687], ["V", "4v", 0.5, 0.2563, 0.2428], ["Co", "1f", 0.5, 0.5, 0], ["Ga", "1h", 0.5, 0.5, 0.5], ["Ga", "2q", 0, 0, 0.2501]]}}, "notes_on_the_results": {"notes": ["The relaxed crystal is itself among the listed phases, one from Alexandria.", "DFT often gives a metal weak moments that the real one lacks, so this one's may not be real."]}, "run_times": {"relaxation_and_ground_state": ["The learned potential PET-OMat, first guess at the structure, which DFT may not use (16 atoms): 10 s on 4 vCPUs (AMD EPYC).", "r²SCAN single point, 18 runs: from 12 s (16 atoms, 168 k-points, light settings) to 7.0 min (16 atoms, 168 k-points, spin-polarised, light settings) on 4 vCPUs, summing to 30 min.", "r²SCAN relaxation, 3 runs (16 atoms, 180 k-points): from 48 s (5 steps) to 4.4 min (spin-polarised, 8 steps) on 4 vCPUs, summing to 7.6 min.", "r²SCAN relaxation (16 atoms, 448 k-points, spin-polarised, 6 steps): 3.6 min on 16 vCPUs (Intel Xeon).", "r²SCAN single point with band energies (16 atoms, 448 k-points, bands at 207 k-points, spin-polarised): 7.7 min on 4 vCPUs (Intel Xeon Platinum 8488C).", "Together these used 4.0 vCPU-hours."]}}